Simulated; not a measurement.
{"defect": "S in place of Si", "passivant": "H", "place": "4.0 Å into the Si from interface 1, Si(001) under SiO₂", "stack": "SiO₂ on Si(001)", "series": ["H beside an impurity on one Si site of Si (at Si102) in a stack of SiO₂ on Si(001), by the impurity"], "model": "The clean cell has 258 atoms and is 12.2 × 12.2 Å in the plane. It repeats 18 Å of Si and 12 Å of amorphous SiO₂, with no vacuum. In the plane the Si has r²SCAN's lattice constant (a = 5.444 Å). The film is one small, fully bonded network of about 2.3 g/cm³, which stands in for the glass. The channel's atoms with one, two and three bonds to O number 2, 6 and 2 at interface 1, and 4, 5 and 2 at interface 2. The cell is one of 48 networks that were annealed by switching bonds under a model of springs, with six H atoms on chosen sorts of site. The learned potential PET-MAD relaxed the lowest, and r²SCAN chose among eight for a low energy, a clean gap, a small field in the channel and a usual density. The cell was aged until 47 anneals and pushes with PET-MAD proposed nothing that r²SCAN put 0.01 eV lower. r²SCAN then relaxed its atoms and its period. A real interface has many local structures, and this is only one.", "method": "Plane-wave PAW DFT in our DFT code, with waves that fade out about a cutoff of 510 eV and end at 561, the one k-point (¼, ¼, ¼) and 0.01 eV of Gaussian smearing. The meta-GGA r²SCAN and the screened hybrid HSE06 each relaxed all the atoms, at a fixed lattice. The learned potential PET-MAD, which knows no charge, relaxed 46 starts of the bare defect and 80 with the passivant, and proposed their forms. Rough neutral single points, and then the relaxed states' orbitals, suggested which charges could be stable with the Fermi level between about -0.3 and 1.4 eV on HSE06's scale below. No charge past ±4 was tried, nor past ±2 in a cell that differs from the clean one only by an O atom or an added H. r²SCAN relaxed the likeliest forms, and any that were built by rule, with the charge +2, +1 or 0 when bare and +3, +2, +1, 0 or −1 with the passivant. In each charge that the bare defect or the passivated one held, it also relaxed any new form among the lowest two that another learned potential found from those forms and 32 or more distortions. For the bare and the passivated defect that search had two rounds, whose starts and forms are counted together, repeats included. The second had more and other distortions, and handed up to twice as many forms to r²SCAN. HSE06 relaxed the lowest of them, and further starts. Each charge's lowest state was then solved again with a free spin and a search for lower electronic states. A charge counts only if it stays at the defect, and its periodic images are removed by this study's own solution of Komsa and Pasquarello's model for layered dielectrics. The single points are only of the charges that HSE06 holds. So small a cell can't show a shallow level. A layer's band edges are calculated apart, in the same functional on a k-mesh, and lined up by the potential at its inner atoms. They are the bulk material's, and lack a thin layer's confinement, though a monolayer's are those of the lone sheet. A crystal's have r²SCAN's shift from spin–orbit coupling, which nothing else has, and a glass's lie in the tails of its bands. No energy has vibrations or temperature.", "known_errors": "Against 10 measured activation energies of H₂'s reaction with dangling bonds and of the H's loss, with zero-point terms, HSE06 was 0.35 eV off on average (16% of their size). That missed our marks, but beat predicting no change between like cases. The others' mean misses were: HISS 0.36 eV (17%), r²SCAN 0.39 eV (18%). At the Si and Ge of a channel, its barriers counted from H₂ in the gas were on average 0.33 eV too low (21%), and its energies to free an H atom 0.48 eV too high (18%). Some of the measured barriers count from H₂ dissolved in the oxide, which could move that first error by 0.1 eV (6%) either way. Those are all in Si, SiGe, SiC or SiO₂, and no other material's, passivant's or step's energy was checked. r²SCAN's anharmonic X–H stretches were on average 2.6% from 12 measured ones, some of them on free surfaces. That failed our check, as it did no better between like cases than predicting no change. Against 10 measured levels of dangling bonds at Si and SiC under SiO₂, HSE06 was 0.58 eV off on average (28% of the gap). That failed our check, as it did no better between like cases than predicting no change. On Si its +1/0 levels were on average 0.31 eV too low (28%), and its 0/−1 levels 0.13 eV too high (12%). On SiC those of a C adatom over a second-layer C, which may not be the measured centre, were 2.01 eV too high (62%). Against 46 measured levels of main-group defects in bulk crystals, placed in the middle of such stacks' channels, HSE06 gave a value for 43, and was 0.13 eV off on average (7% of the gap). That missed our marks, but beat predicting no change between like cases. Against 24 measured levels of transition metals placed likewise, HSE06 was 0.18 eV off on average (13% of the gap). That passed our check. Against 9 measured levels in insulators, which are less surely assigned, HSE06 gave a value for 7, and was 0.54 eV off on average (8% of the insulator's calculated gap), mostly too low. That missed our marks, but beat predicting no change between like cases. Against 36 measured valence offsets at insulators, HSE06 was 0.73 eV off on average (36% of their size), mostly too low. That missed our marks, but beat predicting no change between like cases. HSE06's isotropic hyperfine couplings were a median of 22% from 9 measured ones. That missed our marks, but beat predicting no change between like cases. This stack's HSE06 barrier for holes from Si into amorphous SiO₂, as a mean over its interfaces, is 0.74 eV (17%) under the median of 4 laboratories' measurements. This stack's HSE06 barrier for electrons from the valence edge of Si into amorphous SiO₂, as a mean over its interfaces, is 0.49 eV (12%) under the median of 2 laboratories' measurements. A 4×4 k-mesh moved r²SCAN's formation energies of seven defects by up to 0.03 eV (about 1%) in a stack on Si that is 12 Å wide, and a Si vacancy's by 0.18 eV (about 5%) in one of 11 Å. The search for forms had one round unless the method says two, and it can miss a lower one, above all in a glass. After one round, a harder search put some charge over 0.1 eV lower in r²SCAN in 18 of 70 random defects, by 0.55 eV on average (19% of those formation energies) and up to 1.3. After two, a third round did so in 8 of 50 others, by 0.47 eV on average (23% of those formation energies) and up to 1.0. A state with fewer than two unpaired electrons had our DFT code's light search for lower electronic states, and its standard one lowered none of 180 such states. In 139 defects, VASP's r²SCAN levels on the same structures differed by 0.02 eV on average (0.8% of the first layer's HSE06 gap). In 73 cases drawn at random, a wider search from another seed found a passivated form over 0.1 eV lower in r²SCAN for 21, by up to 3.44 eV (74% of its binding energy). In 69 cases, VASP's r²SCAN binding energy on the same structures differed by 0.03 eV on average (0.5%).", "notes": ["The lone interstitial: In HSE06's charge +1 it brings the new bonds Si79–H259 and Si81–H259. In HSE06's charge −1 it brings the new bond Si79–H259.", "With the passivant: At a level outside the gap of Si, one of the two charges would in time give its carrier to those bands. It stays at the defect here, since this thin cell's gap is wider or its own atoms hold it.", "The interstitial H that some binding energies count from isn't at the named place in every charge. In HSE06 its charge −1 lies 8.9 Å into the Si."], "conventions": "Edges, levels and orbitals count from each functional's own valence edge of Si, where that layer comes nearest to the bare defect, though a lone interstitial inside that layer counts from the edge at its own place. A built-in field makes that edge vary with depth, which moves any energy that changes the charge. A binding energy is what it takes to remove the passivant, and a reaction energy is negative where passivation gives energy off. An energy at an edge or at mid-gap has the Fermi level there in Si, and each defect in its lowest held charge. Atoms keep their numbers in the clean stack, added ones follow those, and z runs across the layers. Each near atom is at its periodic image nearest the defect, so a bond may cross the cell's edge. An IAO charge is an atom's charge in our DFT code's intrinsic atomic orbitals.", "band_edges_eV": {"HSE06": {"Si": {"valence": 0.0, "conduction": 1.13}, "amorphous SiO₂": {"valence": -3.61, "conduction": 3.86}}, "HISS": {"Si": {"valence": 0.0, "conduction": 1.41}, "amorphous SiO₂": {"valence": -4.11, "conduction": 4.44}}, "TASK": {"Si": {"valence": 0.0, "conduction": 1.0}, "amorphous SiO₂": {"valence": -3.4, "conduction": 5.09}}, "r²SCAN": {"Si": {"valence": 0.0, "conduction": 0.76}, "amorphous SiO₂": {"valence": -3.02, "conduction": 3.34}}, "G₀W₀ from HSE06, in the bulk crystal, on HSE06's scale, with no like correction to the defect's levels": {"known_error": "G₀W₀'s edges aren't shown to be better than the hybrids'. It has no vertex terms or vibrations, its gap of Si is 1.41 eV, or 26% over the 1.12 measured at room temperature, and a start from r²SCAN made seven crystals' gaps 6 to 15% narrower.", "Si": {"valence": -0.55, "conduction": 0.86}}}, "binding_energy_eV": {"against a free H atom": {"with both in charge +1": {"HSE06": 2.9, "HISS": 2.95, "r²SCAN": 2.9}, "with both in charge 0": {"HSE06": 2.65, "HISS": 2.75, "r²SCAN": 2.73}, "at the valence edge": {"HSE06": 2.74, "HISS": 2.67, "r²SCAN": 2.9}, "at mid-gap": {"HSE06": 2.9, "HISS": 2.95, "r²SCAN": 2.9}, "at the conduction edge": {"HSE06": 2.68, "HISS": 2.76, "r²SCAN": 2.81}}, "against interstitial H, as found at one place 7.1 Å into the Si": {"at the valence edge, where HSE06 gives that the charge +1": {"HSE06": 1.33, "r²SCAN": 1.61}, "at mid-gap, where HSE06 gives that the charge +1": {"HSE06": 2.06, "r²SCAN": 1.99}, "at the conduction edge, where HSE06 gives that the charge −1": {"HSE06": 1.74, "r²SCAN": 1.92}}}, "reaction_energy_at_mid-gap_eV": {"exchanging atoms with H₂ molecules": {"HSE06": -0.63, "HISS": -0.69, "r²SCAN": -0.56}}, "effect on the gap of Si": {"bare, it has a deep level in the gap; with the passivant, it has the charge +1 across the gap, as a fixed charge or an ionised donor": ["HSE06", "HISS", "r²SCAN"], "bare, it has a deep level in the gap; with the passivant, it has a deep level in the gap": ["TASK"]}, "lowest_held_charges_as_the_Fermi_level_rises_through_that_gap": {"bare": {"HSE06": ["+2", "+1", "0"], "HISS": ["+2", "+1", "0"], "TASK": ["+1", "0"], "r²SCAN": ["+1", "0"]}, "passivated": {"HSE06": ["+1"], "HISS": ["+1"], "TASK": ["+1", "0"], "r²SCAN": ["+1"]}}, "charge_transition_levels_eV": {"bare": {"+2/+1": {"HSE06": 0.16, "HISS": 0.28, "TASK": -0.13, "r²SCAN": -0.12}, "+1/0": {"HSE06": 0.9, "HISS": 1.22, "TASK": 0.78, "r²SCAN": 0.67}}, "passivated": {"+1/0": {"HSE06": 1.16, "HISS": 1.41, "TASK": 0.94, "r²SCAN": 0.84}, "0/−1": {"HSE06": 1.21, "HISS": 1.51, "TASK": 1.18, "r²SCAN": 1.03}}}, "agreement_of_the_functionals": {"spread_of_the_binding_energy_at_mid-gap": "0.05 eV, or 2% of HSE06's binding energy", "all_give_the_reaction_with_the_elements_one_sign": true}, "bare_at_mid-gap_in_HSE06": [{"charge": "+1", "net_spin_moment_mu_B": 1, "atoms": [{"atom": "S259", "bonds_angstrom": {"Si111": 2.282, "Si91": 2.29, "Si94": 2.326}, "bond_angles_degrees": [110.6, 110.8, 112.4], "iao_charge": -0.15}, {"atom": "Si114", "bonds_angstrom": {"Si121": 2.301, "Si104": 2.303, "Si125": 2.342}, "bond_angles_degrees": [112.3, 117.0, 121.3], "iao_charge": -0.12, "iao_charge_in_the_clean_stack": -0.07}], "new_bonds_angstrom": {"Si91–S259": 2.29, "Si94–S259": 2.33, "Si111–S259": 2.28}, "largest_move_of_a_host_atom_angstrom": {"within 5 Å": 0.54, "beyond": 0.48}, "hirshfeld_spins": {"Si114": 0.54}, "hyperfine_couplings_MHz": [{"atom": "Si114", "isotope": "Si-29", "isotropic": -204.6, "principal_values": [-352.1, -131.4, -130.4]}, {"atom": "S259", "isotope": "S-33", "isotropic": 99.6, "principal_values": [96.2, 96.5, 106.2]}, {"atom": "Si113", "isotope": "Si-29", "isotropic": -48.2, "principal_values": [-54.9, -45.8, -43.9]}, {"atom": "Si104", "isotope": "Si-29", "isotropic": 17.6, "principal_values": [16.4, 17.1, 19.2]}], "included_correction_for_periodic_images_eV": 0.06}], "passivated_in_HSE06": [{"charge": "+1", "net_spin_moment_mu_B": 0, "atoms": [{"atom": "S259", "bonds_angstrom": {"Si91": 2.243, "Si111": 2.257, "Si94": 2.299}, "bond_angles_degrees": [112.7, 116.0, 117.5], "iao_charge": -0.18}, {"atom": "H260", "bonds_angstrom": {"Si114": 1.472}, "iao_charge": -0.1}], "new_bonds_angstrom": {"Si91–S259": 2.24, "Si94–S259": 2.3, "Si111–S259": 2.26, "Si114–H260": 1.47}, "largest_move_of_a_host_atom_angstrom": {"within 5 Å": 0.77, "beyond": 0.24}, "included_correction_for_periodic_images_eV": 0.05, "near_atoms_angstrom": {"S259": [-0.51, 0.6, -0.75], "H260": [0.63, -0.61, 0.77], "Si114": [0.8, -1.93, 1.41], "Si111": [-1.0, 2.21, 0.75], "Si94": [1.45, 1.0, -1.88], "Si91": [-2.2, -0.21, -1.99], "O189": [-1.49, -0.76, 3.04], "Si121": [-1.28, -2.23, 2.39], "Si122": [0.84, 2.8, 2.09], "Si105": [3.26, 1.49, -0.42], "Si104": [1.08, -3.51, -0.28], "Si125": [2.59, -1.09, 2.66], "O183": [1.06, 1.77, 3.35], "Si109": [-3.83, -0.88, -0.45], "Si115": [3.94, -0.31, 0.9], "Si81": [-1.45, -2.11, -3.15], "Si101": [-1.59, 4.02, -0.61], "Si82": [0.87, 2.8, -3.26], "Si90": [-2.82, 1.62, -3.29]}}, {"charge": "0", "net_spin_moment_mu_B": 1, "atoms": [{"atom": "S259", "bonds_angstrom": {"Si91": 2.183, "Si111": 2.196}, "bond_angles_degrees": [120.6], "iao_charge": -0.29}, {"atom": "H260", "bonds_angstrom": {"Si114": 1.473}, "iao_charge": -0.08}, {"atom": "Si94", "bonds_angstrom": {"Si105": 2.319, "Si82": 2.325, "Si85": 2.33}, "bond_angles_degrees": [109.9, 113.6, 113.9], "iao_charge": -0.01, "iao_charge_in_the_clean_stack": 0.0}], "new_bonds_angstrom": {"Si91–S259": 2.18, "Si111–S259": 2.2, "Si114–H260": 1.47}, "largest_move_of_a_host_atom_angstrom": {"within 5 Å": 0.73, "beyond": 0.21}, "hirshfeld_spins": {"Si94": 0.31, "S259": 0.1}, "hyperfine_couplings_MHz": [{"atom": "Si94", "isotope": "Si-29", "isotropic": -272.3, "principal_values": [-354.8, -231.3, -230.7]}, {"atom": "S259", "isotope": "S-33", "isotropic": 171.9, "principal_values": [167.5, 168.6, 179.7]}, {"atom": "Si96", "isotope": "Si-29", "isotropic": -45.7, "principal_values": [-52.1, -43.8, -41.2]}, {"atom": "Si85", "isotope": "Si-29", "isotropic": 15.3, "principal_values": [14.5, 15.0, 16.4]}], "localised_orbitals": [{"eV": 0.91, "spin": "up", "filling": 1.0, "share_on_the_near_atoms": 0.58, "largest_shares": {"Si94": 0.28, "S259": 0.1, "Si105": 0.04}}], "included_correction_for_periodic_images_eV": 0.0}, {"charge": "−1", "net_spin_moment_mu_B": 0, "atoms": [{"atom": "S259", "bonds_angstrom": {"Si111": 2.138, "Si91": 2.163}, "bond_angles_degrees": [123.9], "iao_charge": -0.35}, {"atom": "H260", "bonds_angstrom": {"Si114": 1.489}, "iao_charge": -0.07}], "new_bonds_angstrom": {"Si91–S259": 2.16, "Si111–S259": 2.14, "Si114–H260": 1.49}, "largest_move_of_a_host_atom_angstrom": {"within 5 Å": 0.63, "beyond": 0.19}, "localised_orbitals": [{"eV": 0.75, "spin": "both", "filling": 1.0, "share_on_the_near_atoms": 0.62, "largest_shares": {"Si94": 0.34, "S259": 0.07, "Si82": 0.06}}], "included_correction_for_periodic_images_eV": 0.06}], "hydrogen's_vibrations_in_r²SCAN": {"charge": "+1", "stretches_with_only_that_bond's_atoms_moving_per_cm": [{"bond": "Si114–H260", "length_angstrom": 1.474, "with_H": {"harmonic": 2268, "anharmonic_fundamental": 2197}, "with_D": {"harmonic": 1632, "anharmonic_fundamental": 1595}}], "harmonic_modes_of_its_H_with_all_other_atoms_held_per_cm": [536, 658, 2238], "their_zero_point_energy_eV": {"H": 0.213, "D": 0.15}}, "higher_forms_with_the_passivant": {"charge +1": {"r²SCAN": [{"eV_higher": 0.11, "net_spin_moment_mu_B": 0, "new_bonds_angstrom": {"Si91–S259": 2.31, "Si94–S259": 2.25, "Si111–H260": 1.47, "Si114–S259": 2.28}}, {"eV_higher": 0.41, "net_spin_moment_mu_B": 0, "new_bonds_angstrom": {"Si91–S259": 2.32, "Si94–H260": 1.47, "Si111–S259": 2.26, "Si114–S259": 2.32}}, {"eV_higher": 1.58, "net_spin_moment_mu_B": 0, "new_bonds_angstrom": {"Si91–S259": 2.25, "Si94–S259": 2.35, "Si111–S259": 2.27, "Si114–H260": 1.75, "Si121–H260": 1.53}, "broken_bonds_angstrom": {"Si114–Si121": 3.17}}, {"eV_higher": 2.06, "net_spin_moment_mu_B": 0, "new_bonds_angstrom": {"Si91–S259": 2.26, "Si94–S259": 2.31, "Si111–S259": 2.26, "O189–H260": 0.98}}]}, "charge 0": {"HSE06": [{"eV_higher": 0.09, "net_spin_moment_mu_B": 1, "new_bonds_angstrom": {"Si91–S259": 2.19, "Si94–S259": 2.21, "Si111–S259": 2.56, "Si114–H260": 1.47}}], "r²SCAN": [{"eV_higher": 0.04, "net_spin_moment_mu_B": 1, "new_bonds_angstrom": {"Si94–S259": 2.2, "Si111–H260": 1.47, "Si114–S259": 2.22}}, {"eV_higher": 0.13, "net_spin_moment_mu_B": 1, "new_bonds_angstrom": {"Si91–S259": 2.22, "Si94–H260": 1.47, "Si111–S259": 2.18}}, {"eV_higher": 1.21, "net_spin_moment_mu_B": 1, "new_bonds_angstrom": {"Si91–S259": 2.29, "Si111–S259": 2.32, "Si114–S259": 2.34, "Si122–H260": 1.68}}, {"eV_higher": 1.62, "net_spin_moment_mu_B": 1, "new_bonds_angstrom": {"Si94–S259": 2.38, "Si111–S259": 2.54, "Si114–S259": 2.37, "S259–H260": 1.47}}]}, "charge −1": {"r²SCAN": [{"eV_higher": 0.05, "net_spin_moment_mu_B": 0, "new_bonds_angstrom": {"Si94–S259": 2.18, "Si111–H260": 1.48, "Si114–S259": 2.16}}, {"eV_higher": 0.21, "net_spin_moment_mu_B": 0, "new_bonds_angstrom": {"Si91–S259": 2.19, "Si94–H260": 1.48, "Si111–S259": 2.15}}, {"eV_higher": 1.5, "net_spin_moment_mu_B": 0, "new_bonds_angstrom": {"Si94–S259": 2.45, "Si111–S259": 2.45, "Si114–S259": 2.49, "S259–H260": 1.44}}]}}, "run_times": ["r²SCAN relaxation in our DFT code, 82 runs (258 to 259 atoms): 63 to 1,068 s each on 16 vCPUs (AMD EPYC, Intel Xeon, Intel Xeon 6975P-C).", "search of the defect's forms with the learned potential PET-MAD, 6 runs (258 to 259 atoms): 176 to 556 s each on 16 vCPUs (AMD EPYC, Intel Xeon).", "r²SCAN single point with a search for lower states in our DFT code, 10 runs (258 to 259 atoms): 106 to 374 s each on 16 vCPUs (AMD EPYC, Intel Xeon).", "r²SCAN rough single points on the proposed forms in our DFT code, 16 runs (258 to 259 atoms): 17 to 370 s each on 16 vCPUs (AMD EPYC, Intel Xeon).", "relaxations with a learned potential, and not DFT, 18 runs (258 to 259 atoms): 4 to 12 s each on one shared H100.", "HSE06 relaxation in our DFT code, 4 runs (258 atoms): 18 to 22 s each on one H100.", "HSE06 single point with a search for lower states in our DFT code, 4 runs (258 to 259 atoms): 34 to 40 s each on one H200.", "HSE06 relaxation in our DFT code, 5 runs (258 to 259 atoms): 485 to 3,581 s each on 16 vCPUs (AMD EPYC, Intel Xeon).", "HSE06 single point with a search for lower states in our DFT code, 6 runs (258 to 259 atoms): 769 to 1,566 s each on 32 vCPUs (AMD EPYC, Intel Xeon).", "HISS single point with a search for lower states in our DFT code, 6 runs (258 to 259 atoms): 634 to 1,131 s each on 32 vCPUs (AMD EPYC, Intel Xeon).", "HISS single point with a search for lower states in our DFT code (258 atoms): 60 s on one H200.", "TASK single point with a search for lower states in our DFT code, 7 runs (258 to 259 atoms): 103 to 595 s each on 16 vCPUs (AMD EPYC, Intel Xeon, Intel Xeon 6975P-C).", "r²SCAN displacements of hydrogen in our DFT code (259 atoms): 455 s on 16 vCPUs (AMD EPYC).", "r²SCAN relaxation in our DFT code, 2 runs (259 atoms): 13 to 16 s each on one H200.", "HSE06 relaxation in our DFT code, 4 runs (259 atoms): 19 to 38 s each on one H200."]}